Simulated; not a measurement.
{"formula": "Ba3SrSi8O8N8", "space_group": "P1", "property": "electronic permittivity and Born charges", "method": {"name": "HSE06 perturbation theory, with the ions held, on the structure from r²SCAN", "program": "dft", "known_error": "In our tests of HSE06 on 19 crystals without moments, the electronic permittivity was typically 2% from the measured one, and at worst 35% too low."}, "notes": ["The indices and the reflectance, at normal incidence, hold well below the gap and above the vibrations, and the polarisability is by Clausius and Mossotti's relation. A single permittivity is a mean over directions, and the single index and the reflectance follow from the mean electronic permittivity. The principal indices are listed lowest first, and the birefringence is their spread.", "Tensors have x along a and y in the plane of a and b, and a Born tensor is that of the atom at its site's listed position, with a row for each direction of the field. An element's sites are numbered in the structure's order.", "The structure's stability wasn't tested in HSE06.", "The remaining notes are on the crystal's structure and ground state.", "The gap in r²SCAN is typically 20 to 30% too narrow, by our tests."], "structure": {"cell": {"a": 4.805, "b": 5.502, "c": 14.326, "alpha": 88.92, "beta": 89.24, "gamma": 90.03}, "sites": [["Ba", "1a", 0, 0, 0], ["Ba", "1a", 0.0043, 0.5052, 0.4449], ["Ba", "1a", 0.5022, 0.9864, 0.4973], ["Sr", "1a", 0.4815, 0.4734, 0.9388], ["Si", "1a", 0.4417, 0.9837, 0.7758], ["Si", "1a", 0.4461, 0.4908, 0.672], ["Si", "1a", 0.4679, 0.2013, 0.1717], ["Si", "1a", 0.4668, 0.6947, 0.2652], ["Si", "1a", 0.9642, 0.9992, 0.2714], ["Si", "1a", 0.9709, 0.5023, 0.1678], ["Si", "1a", 0.9436, 0.2961, 0.7708], ["Si", "1a", 0.9473, 0.7995, 0.6767], ["O", "1a", 0.0059, 0.0434, 0.3813], ["O", "1a", -0.0123, 0.3685, 0.878], ["O", "1a", 0, 0.8746, 0.5687], ["O", "1a", 0.0348, 0.5503, 0.0585], ["O", "1a", 0.508, 0.1465, 0.0623], ["O", "1a", 0.508, 0.6224, 0.3739], ["O", "1a", 0.4889, 0.913, 0.8842], ["O", "1a", 0.5048, 0.4409, 0.563], ["N", "1a", 0.1136, 0.7202, 0.2409], ["N", "1a", 0.0909, 0.0127, 0.7499], ["N", "1a", 0.1162, 0.2221, 0.1998], ["N", "1a", 0.0933, 0.5143, 0.6971], ["N", "1a", 0.5877, 0.2713, 0.7485], ["N", "1a", 0.5914, 0.7731, 0.7002], ["N", "1a", 0.6164, 0.9776, 0.242], ["N", "1a", 0.619, 0.4806, 0.1941]], "relaxed_in": "r²SCAN", "starting_structure": "a calculated one from the Materials Project"}, "values": {"electronic_permittivity": 3.34, "refractive_index": 1.83, "principal_refractive_indices": [1.796, 1.833, 1.856], "birefringence": 0.06, "reflectance_below_the_gap": 0.086, "electronic_polarisability_Å3_per_formula_unit": 39.6, "electronic_permittivity_tensor": [[3.44, -0.01, -0.01], [-0.01, 3.36, -0.01], [-0.01, -0.01, 3.23]], "born_charges_e": [{"site": "Ba1", "mean": 2.76, "tensor": [[2.7, -0.07, 0], [-0.08, 2.69, -0.11], [-0.02, -0.24, 2.88]]}, {"site": "Ba2", "mean": 2.75, "tensor": [[2.83, 0.01, -0.03], [0, 2.64, 0.06], [-0.03, 0.16, 2.79]]}, {"site": "Ba3", "mean": 2.75, "tensor": [[2.85, -0.01, 0.01], [0, 2.62, 0.1], [0.01, 0.2, 2.79]]}, {"site": "Sr", "mean": 2.6, "tensor": [[2.53, -0.05, -0.08], [-0.05, 2.48, -0.09], [-0.09, -0.22, 2.79]]}, {"site": "Si1", "mean": 3.13, "tensor": [[3.29, -0.03, -0.08], [-0.07, 3.21, 0.19], [-0.02, 0.06, 2.9]]}, {"site": "Si2", "mean": 3.12, "tensor": [[3.29, -0.02, 0.04], [-0.05, 3.2, -0.21], [-0.01, -0.12, 2.88]]}, {"site": "Si3", "mean": 3.17, "tensor": [[3.37, -0.01, 0.09], [-0.03, 3.27, -0.25], [0.08, -0.04, 2.87]]}, {"site": "Si4", "mean": 3.14, "tensor": [[3.36, -0.01, -0.09], [-0.04, 3.23, 0.26], [-0.04, 0, 2.83]]}, {"site": "Si5", "mean": 3.12, "tensor": [[3.28, 0.03, -0.05], [0.06, 3.19, -0.2], [-0.02, -0.14, 2.9]]}, {"site": "Si6", "mean": 3.13, "tensor": [[3.3, 0.03, 0.01], [0.05, 3.21, 0.15], [-0.04, 0.17, 2.88]]}, {"site": "Si7", "mean": 3.14, "tensor": [[3.37, 0.01, -0.08], [0.03, 3.23, -0.31], [-0.04, 0, 2.81]]}, {"site": "Si8", "mean": 3.15, "tensor": [[3.35, 0.01, 0.08], [0.05, 3.24, 0.28], [0.05, 0.02, 2.85]]}, {"site": "O1", "mean": -2.07, "tensor": [[-1.73, -0.01, -0.07], [-0.03, -2.0, -0.2], [-0.09, -0.23, -2.48]]}, {"site": "O2", "mean": -2.04, "tensor": [[-1.92, 0.02, -0.1], [-0.03, -1.65, 0.02], [-0.12, -0.01, -2.56]]}, {"site": "O3", "mean": -2.11, "tensor": [[-2.16, 0.01, 0.08], [-0.04, -1.63, 0.06], [0.11, 0.09, -2.53]]}, {"site": "O4", "mean": -2.04, "tensor": [[-1.57, 0.05, 0.14], [0.02, -2.08, 0.27], [0.19, 0.28, -2.46]]}, {"site": "O5", "mean": -2.09, "tensor": [[-2.12, 0.03, 0.07], [0.08, -1.56, -0.09], [0.09, -0.09, -2.59]]}, {"site": "O6", "mean": -2.11, "tensor": [[-2.16, -0.02, -0.08], [0.04, -1.63, 0.05], [-0.1, 0.08, -2.55]]}, {"site": "O7", "mean": -2.03, "tensor": [[-1.71, 0.03, -0.03], [0.05, -1.87, 0.2], [-0.06, 0.27, -2.5]]}, {"site": "O8", "mean": -2.06, "tensor": [[-1.71, 0.01, 0.1], [0.03, -2.0, -0.23], [0.13, -0.26, -2.46]]}, {"site": "N1", "mean": -2.45, "tensor": [[-2.77, 0.13, -0.23], [0.09, -2.75, -0.55], [-0.24, -0.38, -1.83]]}, {"site": "N2", "mean": -2.41, "tensor": [[-2.82, 0.16, -0.27], [0.13, -2.7, -0.58], [-0.27, -0.48, -1.71]]}, {"site": "N3", "mean": -2.46, "tensor": [[-2.78, 0.1, 0.25], [0.08, -2.78, 0.56], [0.25, 0.39, -1.82]]}, {"site": "N4", "mean": -2.41, "tensor": [[-2.83, 0.17, 0.26], [0.12, -2.7, 0.58], [0.27, 0.48, -1.71]]}, {"site": "N5", "mean": -2.43, "tensor": [[-2.77, -0.14, -0.21], [-0.08, -2.73, 0.57], [-0.25, 0.38, -1.79]]}, {"site": "N6", "mean": -2.45, "tensor": [[-2.78, -0.13, 0.25], [-0.09, -2.73, -0.55], [0.25, -0.38, -1.83]]}, {"site": "N7", "mean": -2.41, "tensor": [[-2.83, -0.14, -0.27], [-0.12, -2.71, 0.57], [-0.27, 0.49, -1.7]]}, {"site": "N8", "mean": -2.41, "tensor": [[-2.85, -0.16, 0.28], [-0.12, -2.71, -0.56], [0.27, -0.5, -1.66]]}]}, "ground_state": {"method": "r²SCAN", "program": "dft", "energy_above_hull_meV_per_atom": 3, "magnetic_order": "none"}, "run_times": {"this_property": ["HSE06 single point (28 atoms, 9 k-points): 27 s on 16 vCPUs (Intel Xeon).", "HSE06 DFPT permittivity and Born charges with their ground state (28 atoms, 9 k-points, further k-points of its own for the field's response): 2.2 min on 16 vCPUs (Intel Xeon).", "Together these used 42 vCPU-minutes."]}}